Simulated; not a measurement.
{"formula": "Sc4PdPtCu2", "space_group": "R-3m", "property": "optical response and colour of a metal", "method": {"name": "r²SCAN", "program": "dft", "known_error": "In our tests on 21 metals, its reflectance near 633 nm missed the measured one by 4 percentage points in the median, but by 19 to 28 in copper, TiN and AuAl₂, and in an earlier test by 38 in VN."}, "notes": ["The spectrum is that of independent particles, without local fields or spin–orbit coupling. The free electrons' damping isn't calculated, but taken as 0.1 eV. The transitions between bands are smeared by 0.1 eV, and their lifetimes, which would smooth peaks and dips, are left out.", "A reflectance is a flat surface's at normal incidence, and the colour is that of its mirror reflection in daylight. They and ε are means over polarisations. The film is free-standing and has that mean ε, and the sunlight is AM1.5G. The sphere is far smaller than the wavelength, and a value for a range is a mean over photon energy. The dip is the lowest clear local minimum from 390 to 750 nm, and its place is only rough.", "r²SCAN puts the filled d bands of Cu too high, so any transitions from them begin too low, in a true metal by some tenths of an eV.", "The lowest plasmon is taken as the first energy at which ε₁ rises through zero with an ε₂ under 2, or under 5 if that zero is sharp. The strongest peak of energy loss can lie far higher. Over 8 eV ε₁ often grazes zero, so the plasmon can be many eV wide, and another zero could have counted. Its energy hasn't been tested against measurement."], "structure": {"cell": {"a": 4.613, "c": 22.613}, "sites": [["Sc", "6c", 0, 0, 0.1256], ["Sc", "6c", 0, 0, 0.3757], ["Pd", "3a", 0, 0, 0], ["Pt", "3b", 0, 0, 0.5], ["Cu", "6c", 0, 0, 0.2509]], "relaxed_in": "r²SCAN", "starting_structure": "a calculated one from the Alexandria database"}, "values": {"unscreened_plasma_energy_of_free_electrons_eV": 5.14, "polarisation_of_plasmon_and_onset": "none, as they are those of the mean ε", "lowest_plasmon_eV": 12.62, "interband_onset_eV": null, "reflectance_percent": {"450 nm": 23, "550 nm": 37, "633 nm": 53, "650 nm": 56}, "permittivity_at_633_nm": {"ε1": -4.0, "ε2": 5.9}, "dip_in_reflectance": {"wavelength_nm": 440, "reflectance_percent": 22}, "interband_ε2": {"0.5 eV": 84, "0.75 eV": 32, "1 eV": 17, "1.25 eV": 9.1, "1.5 eV": 5.9, "2 eV": 5.5, "3 eV": 4.9, "5 eV": 10}, "plasmonic_quality_−ε1/ε2_at_633_nm": 0.68, "colour_CIELAB": {"L*": 68, "a*": 9, "b*": 21, "C*": 23}, "sunlight_absorbed_by_an_opaque_piece_percent": 39, "daylight_through_a_10_nm_film_percent": 58, "width_of_hyperbolic_range_eV": 0.0, "absorption_of_a_small_sphere_in_water_um2_per_um3": {"400 to 700 nm": 29, "700 to 1350 nm": 7.2}, "mean_interband_ε2_from_800_to_2500_nm": 24}, "ground_state": {"method": "r²SCAN", "program": "dft", "energy_above_hull_meV_per_atom": 3, "magnetic_order": "none"}, "notes_on_the_results": {"notes": ["The mean ε₁ first rises through zero at 2.39 eV, but with an ε₂ of 5.0 that is too damped to count as a plasmon. With such a loss a zero counts only if its width is under a fifth of its energy, and this one's width is 1.04 eV. The lowest zero that is sharp, or has little loss, is the plasmon at 12.62 eV.", "Up to 8 eV, the mean ε₂ of the transitions between bands has a local peak of 12 at 4.6 eV. It is already over 1 at 0.3 eV, the lowest energy that is looked at, so no onset is given. A clear window, in which it stays under 1 just above the plasmon, is looked for only where the plasmon lies under 5 eV.", "Between 0.5 and 5 eV, a small sphere of it in water absorbs with its most prominent peak at 2.09 eV, where its cross-section for each volume is 39 μm² per μm³ and ε is −2.5 + 5.6i. By 5 eV that cross-section has risen further, to 47. The sphere's plasmon needs ε₁ near −3.5 and a small ε₂."]}, "run_times": {"this_property": ["r²SCAN single point with independent-particle optics (8 atoms, 500 k-points, 132 bands, k·p interpolation between the k-points): 75 s on 4 vCPUs (AMD EPYC)."]}}